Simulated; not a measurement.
{"formula": "LiGeNbO5", "space_group": "Pnma", "property": "orbital make-up of the electronic states", "method": {"name": "r²SCAN, with Löwdin's projections of the states", "program": "our DFT code", "known_error": "In our tests on 61 crystals, our DFT code and VASP agreed within 0.05 eV on a centre and 1 point on a share nine times in ten, but another choice of orbitals often changes a share by 10 to 60% of itself, and typically moves a centre by 0.1 eV, or by 0.3 for an early metal's d and 0.7 for a metal's p."}, "notes": ["Our DFT code projects the states on free atoms' orbitals, made orthogonal by Löwdin's method, and our own script averages over energy, so counts and shares are approximate.", "A shell's centre is the mean energy of the middle 80% of its filled states, over all its element's atoms, and its marks are the means around their 10% and 90% points. Its count includes its share of the bonds, so a formally empty shell has one too.", "What a shell has below the lowest energy that is counted, as in the 2s bands of N, O and F, is left out, so its count can be short.", "Energies are from the valence-band top, and states are counted down to −12 eV, or −17 for Ge 4s. A shell may have gaps between its marks, so its centre is a mean and needn't be a level. Weight in a distant band can pull a mark far out, and the centre too.", "The shares of the highest filled and the lowest empty state are means over any states that are degenerate with them. Those within 0.3 eV can differ, since a flatter band nearby can outweigh that state.", "The rest of the states lies in shells that aren't named, such as most elements' outer s, or in no orbital, as between the atoms. Most metals' empty p shells aren't projected on, so their neighbours' counts and shares take in part of that weight.", "The remaining notes are on the crystal's structure and ground state.", "In a wide-gap oxide of Ti, V, Nb, Ta, Mo or W, the gap in r²SCAN is typically 0 to 15% below the measured edge of absorption, by our tests."], "structure": {"cell": {"a": 7.77, "b": 6.713, "c": 7.519}, "sites": [["Li", "4a", 0, 0, 0], ["Ge", "4c", 0.1304, 0.25, 0.3671], ["Nb", "4c", 0.3381, 0.25, 0.7729], ["O", "4c", 0.1148, 0.25, 0.8369], ["O", "4c", 0.3152, 0.25, 0.4997], ["O", "4c", 0.444, 0.25, 0.0008], ["O", "8d", 0.1245, 0.0399, 0.232]], "relaxed_in": "r²SCAN", "starting_structure": "a measured one from the Crystallography Open Database"}, "values": {"filled_shells": {"Ge 4s": {"electrons_per_atom": 0.5, "centre_eV": -7.01, "lower_mark_eV": -7.3, "upper_mark_eV": -5.6}, "Ge 4p": {"electrons_per_atom": 0.9, "centre_eV": -3.92, "lower_mark_eV": -4.9, "upper_mark_eV": -1.7}, "Nb 4d": {"electrons_per_atom": 2.5, "centre_eV": -3.44, "lower_mark_eV": -5.3, "upper_mark_eV": -1.6}, "O 2p": {"electrons_per_atom": 5.0, "centre_eV": -2.11, "lower_mark_eV": -4.9, "upper_mark_eV": -0.5}}, "shares_within_0.3_eV_of_the_valence_band_top_percent": {"O 2p": 98, "Nb 4d": 1, "the rest": 1}, "shares_within_0.3_eV_of_the_conduction_band_bottom_percent": {"Nb 4d": 70, "O 2p": 16, "Ge 4s": 4, "Ge 4p": 3, "the rest": 7}, "shares_of_the_highest_filled_state_percent": {"O 2p": 99, "the rest": 1}, "shares_of_the_lowest_empty_state_percent": {"Nb 4d": 68, "O 2p": 16, "Ge 4s": 7, "Ge 4p": 1, "the rest": 8}}, "ground_state": {"method": "r²SCAN", "program": "our DFT code", "energy_above_hull_meV_per_atom": 5, "magnetic_order": "none"}, "run_times": {"this_property": ["Our DFT code, r²SCAN single point with density of states (32 atoms, 4×4×4 k-mesh, 504-point k-mesh for the density of states): 53 s on 16 vCPUs (AMD EPYC)."]}}